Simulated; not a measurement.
{"series": "Capture at the levels of Si_Hf–Zr_Hf in monoclinic HfO₂", "what_changes": "the charge", "about": "These values are gathered from the members' own records, and the series may have further members that aren't given here. A pair of members is compared in the methods that have both. The methods disagree on it if two put it in opposite orders, each by more than any stated margin, and it's otherwise too close to tell if one is within that margin. Signs are counted likewise. A percentage is null where the mean size is within the margin. Agreement between methods doesn't show that they're right.", "quantities": [{"quantity": "the level above the valence band, in eV", "methods_and_checks": ["DFT, in supercells of 120 to 224 sites, with the screened hybrid HSE06, r²SCAN with 1/ε∞ of exact exchange (DD-r²SCAN), the middle-range hybrid HISS and plain r²SCAN. Each has its own band edges and its own curves, along the line between the two charges' minima. A small v is a vacancy. HSE06's levels passed their lab check, missing 55 measured ones, mostly in Si, Ge and GaN, by 0.13 eV on average (10% of the gap), while HISS's and r²SCAN's failed it. HSE06's differences within a host missed by 0.14 eV, nearly their own mean size, its only three in oxides were about 0.4 eV too shallow, and no gate oxide or silicon nitride was checked."], "members": [{"member": "(+1/0)", "HSE06": 0.72, "DD-r²SCAN": 1.16, "HISS": 1.13, "r²SCAN": 0.1}, {"member": "(0/-1)", "note": "Its own record has further notes.", "HSE06": 4.69, "DD-r²SCAN": 5.02, "HISS": 5.26, "r²SCAN": 3.85}, {"member": "(-1/-2)", "HSE06": 4.98, "DD-r²SCAN": 5.64, "HISS": 5.79, "r²SCAN": 4.3}], "agreement": {"margin": 0.03, "all methods": {"on_each_member's_sign": {"agree": 3, "disagree": 0}, "on_each_pair's_order": {"agree": 3, "disagree": 0}}, "DD-r²SCAN against HSE06": {"on_each_member's_sign": {"agree": 3, "disagree": 0}, "on_each_pair's_order": {"agree": 3, "disagree": 0}, "mean_difference": 0.477, "mean_absolute_difference_as_percent_of_the_mean_size": 13.8, "mean_absolute_difference_in_changes_between_members_as_percent_of_their_mean_size": 7.7}, "HISS against HSE06": {"on_each_member's_sign": {"agree": 3, "disagree": 0}, "on_each_pair's_order": {"agree": 3, "disagree": 0}, "mean_difference": 0.597, "mean_absolute_difference_as_percent_of_the_mean_size": 17.2, "mean_absolute_difference_in_changes_between_members_as_percent_of_their_mean_size": 9.4}, "r²SCAN against HSE06": {"on_each_member's_sign": {"agree": 3, "disagree": 0}, "on_each_pair's_order": {"agree": 3, "disagree": 0}, "mean_difference": -0.713, "mean_absolute_difference_as_percent_of_the_mean_size": 20.6, "mean_absolute_difference_in_changes_between_members_as_percent_of_their_mean_size": 5.2}}}, {"quantity": "the mean of the two charges' relaxation energies, in eV", "methods_and_checks": ["DFT, in supercells of 120 to 224 sites, with the screened hybrid HSE06, r²SCAN with 1/ε∞ of exact exchange (DD-r²SCAN), the middle-range hybrid HISS and plain r²SCAN. Each has its own band edges and its own curves, along the line between the two charges' minima. A small v is a vacancy. These missed their lab check: 20 in HSE06, mostly in GaN, were too large by 0.17 eV on average (53% of their mean), as an offset and not a factor, though changes within a host were good to 28%."], "members": [{"member": "(+1/0)", "note": "HSE06's, DD-r²SCAN's, HISS's and r²SCAN's rest on an extended curve.", "HSE06": 1.49, "DD-r²SCAN": 1.45, "HISS": 1.52}, {"member": "(0/-1)", "note": "Its own record has further notes. HSE06's, DD-r²SCAN's, HISS's and r²SCAN's rest on an extended curve.", "DD-r²SCAN": 2.48, "HISS": 2.62}, {"member": "(-1/-2)", "HSE06": 1.12, "DD-r²SCAN": 1.17, "HISS": 1.26, "r²SCAN": 0.95}]}, {"quantity": "the classical barrier to capturing an electron, in eV, where the level is in the gap and the curves give one under 2.5", "methods_and_checks": ["DFT, in supercells of 120 to 224 sites, with the screened hybrid HSE06, r²SCAN with 1/ε∞ of exact exchange (DD-r²SCAN), the middle-range hybrid HISS and plain r²SCAN. Each has its own band edges and its own curves, along the line between the two charges' minima. A small v is a vacancy. These missed their lab check: half of 16 in HSE06 were 0.12 to 2.3 eV where the measured activation energy is under 0.09, so a high one doesn't show that the real capture is slow."], "members": [{"member": "(+1/0)"}, {"member": "(0/-1)", "note": "Its own record has further notes. HSE06's, HISS's and r²SCAN's rest on an extended curve."}, {"member": "(-1/-2)", "HSE06": 0.02, "DD-r²SCAN": 0.01, "HISS": 0.04}]}, {"quantity": "the classical barrier to capturing a hole, in eV, where the level is in the gap and the curves give one under 2.5", "methods_and_checks": ["DFT, in supercells of 120 to 224 sites, with the screened hybrid HSE06, r²SCAN with 1/ε∞ of exact exchange (DD-r²SCAN), the middle-range hybrid HISS and plain r²SCAN. Each has its own band edges and its own curves, along the line between the two charges' minima. A small v is a vacancy. These missed their lab check: half of 16 in HSE06 were 0.12 to 2.3 eV where the measured activation energy is under 0.09, so a high one doesn't show that the real capture is slow."], "members": [{"member": "(+1/0)", "note": "HSE06's, DD-r²SCAN's, HISS's and r²SCAN's rest on an extended curve.", "HSE06": 0.07, "DD-r²SCAN": 0.0, "HISS": 0.01}, {"member": "(0/-1)", "note": "Its own record has further notes. HSE06's is not found, as the level stops moving."}, {"member": "(-1/-2)", "note": "HSE06's is over 2.5. r²SCAN's rests on an extended curve."}]}]}